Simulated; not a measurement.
{"formula": "RbLi2H3", "space_group": "I4/mmm", "property": "refractive index and optical absorption", "method": {"name": "r²SCAN by independent particles, moved to HSE06's gap, without excitons, local fields, phonons or spin–orbit coupling", "program": "dft", "known_error": "In our tests on 54 crystals with direct gaps over 1.2 eV, it missed the refractive index measured below the gap by 3% on average, while Abbe numbers were about a quarter too high, and absorption near the edge was often only half the measured."}, "notes": ["The onsets share the error of HSE06's gap. In our tests on 150 semiconductors to which it gave 1 to 4 eV, HSE06 missed the measured gap by 0.3 eV on average, and was up to about 1 eV too narrow in ionic ones.", "The remaining notes are on the crystal's structure and ground state.", "The gap in r²SCAN is typically 20 to 30% too narrow, by our tests."], "values": {"refractive_index_at_long_wavelengths": 1.74, "electronic_permittivity": 3.04, "refractive_index_at_589_nm": 1.79, "refractive_index_at_589_nm_by_polarisation": {"across c": 1.8, "along c": 1.77}, "birefringence_at_long_wavelengths": 0.028, "birefringence_at_589_nm": 0.033, "abbe_number": 22, "onset_of_direct_absorption_at_1_per_μm_eV": 5.14, "onset_above_band_gap_eV": 1.38, "onset_of_direct_absorption_at_10_per_μm_eV": 5.22, "direct_absorption_at_589_nm_per_μm": 0, "efficiency_of_an_ideal_solar_cell_0.5_μm_thick_by_direct_absorption_percent": 0.0}, "structure": {"cell": {"a": 3.97, "c": 10.093}, "sites": [["Rb", "2a", 0, 0, 0], ["Li", "4e", 0, 0, 0.3097], ["H", "2b", 0, 0, 0.5], ["H", "4d", 0, 0.5, 0.25]], "relaxed_in": "r²SCAN", "starting_structure": "a calculated one from the Alexandria database"}, "ground_state": {"method": "r²SCAN", "program": "dft", "energy_above_hull_meV_per_atom": 29, "magnetic_order": "none"}, "notes_on_the_results": {"notes": ["Every transition is moved up by 0.39 eV, which makes the least direct gap 4.88 eV, as in HSE06. The band gap in HSE06 is 3.76 eV, and without phonons nothing is absorbed between the two.", "The transition across r²SCAN's least direct gap, at Γ, is forbidden or nearly so: its Kane energy 2|p|²/m is under 0.01 eV. The first transition at that point whose mean Kane energy is 1 eV or more lies 0.36 eV higher.", "Some polarisation reaches 1 per μm at 5.12 eV, and at 5.22 eV all of them do, a spread of 0.10 eV. By axis, it is first reached at 5.12 eV across c and 5.22 eV along c.", "Up to 12 eV, the mean ε₂, smoothed by 0.1 eV, has peaks of 5.3 at 6.5 eV and 5.2 at 7.7 eV."]}, "run_times": {"this_property": ["HSE06 single point with band energies (6 atoms, 75 k-points, bands at 7 k-points): 7 s on 16 vCPUs (Intel Xeon).", "r²SCAN single point with independent-particle optics (6 atoms, 200 k-points, 100-point k-mesh for the optics, 28 bands, k·p interpolation between the k-points): 17 s on 4 vCPUs (Intel Xeon).", "r²SCAN single point with independent-particle optics (6 atoms, 200 k-points, 1 k-point for the optics, 11 empty bands): 5 s on 4 vCPUs (Intel Xeon).", "Together these used 3.3 vCPU-minutes."]}}